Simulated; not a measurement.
{"formula": "CeScBr6", "space_group": "P-31m", "property": "effective masses", "method": {"name": "r²SCAN+rVV10 without spin–orbit coupling or phonons, as the bare bands' conductivity masses, averaged over each edge's carriers at 300 K", "program": "The DFT code and BoltzTraP2 26.3.1"}, "notes": ["A carrier's mass is the harmonic mean over directions.", "The distance to the next band is the least at one k-point, among the states within 0.1 eV of the edge.", "A density-of-states mass is that of one band with both spins which would hold as many carriers.", "The moments are held in their order, which a real crystal may have lost at 300 K. Another order, even of nearly the same energy, can halve or double a heavy mass.", "Values are capped at 50 mₑ. A heavier mass is only rough, and the interpolation's noise can make it far too light.", "Coordinates of k are in the reciprocal axes of the conventional cell.", "The remaining notes are on the crystal's structure and ground state.", "r²SCAN leaves the 4f electron of trivalent Ce at the Fermi level, which can make an insulator a metal. A partly filled 4f shell has several states in r²SCAN, and a calculation can end in one that is up to 0.1 eV per atom above the lowest.", "r²SCAN+rVV10 can choose the wrong magnetic order, or give one to a crystal that really has none."], "caution": "Some of these results are doubtful; see the notes after them.", "structure": {"cell": {"a": 6.683, "c": 7.201}, "sites": [["Ce", "1a", 0, 0, 0], ["Sc", "1b", 0, 0, 0.5], ["Br", "6k", 0.3185, 0, 0.2777]], "relaxed_in": "r²SCAN+rVV10", "starting_structure": "a calculated one from the Alexandria database"}, "values": {"electron_mass_mₑ": 13, "electron_masses_by_direction_mₑ": {"in the ab plane": "over 50", "along c": 4.5}, "electron_density_of_states_mass_mₑ": 12, "effective_density_of_conduction_states_at_300_K_per_cm3": 1.1e+21, "conduction_bottom_at": "near k = (0.66, −0.32, 0.39)", "distance_to_the_next_conduction_band_of_its_spin_eV": 0.14, "distance_to_the_conduction_bottom_of_the_other_spin_eV": 0.24, "hole_mass_mₑ": "over 50", "hole_masses_by_direction_mₑ": {"in the ab plane": "over 50", "along c": "over 50"}, "hole_density_of_states_mass_mₑ": 17, "effective_density_of_valence_states_at_300_K_per_cm3": 1.8e+21, "valence_top_at": "Γ", "distance_to_the_next_valence_band_of_its_spin_eV": 1.61, "distance_to_the_valence_top_of_the_other_spin_eV": 1.63}, "ground_state": {"method": "r²SCAN+rVV10", "program": "dft", "energy_above_hull_meV_per_atom": 109, "magnetic_order": "ferromagnetic", "kind_of_order_is_decided_in_this_method": false}, "notes_on_the_results": {"notes": ["Electrons, whose edge lies at a point near k = (0.66, −0.32, 0.39): 150 mₑ in the ab plane and 4.48 along c, with a harmonic mean of 12.7. Their density-of-states mass, that of one band with both spins which would hold as many carriers as all their valleys do, is 12.3 mₑ. At the edge's own wavevector, the next band of its spin lies 0.29 eV higher. Among the states within 0.1 eV of the edge, that vertical distance falls to about 0.14 eV. The other spin's edge lies about 0.24 eV higher.", "Holes, whose edge lies at Γ: 500 mₑ in the ab plane and 77 along c, with a harmonic mean of 180. Their density-of-states mass, that of one band with both spins which would hold as many carriers as all their valleys do, is 17.3 mₑ. At the edge's own wavevector, the next band of its spin lies 1.78 eV lower. Among the states within 0.1 eV of the edge, that vertical distance falls to about 1.61 eV. The other spin's edge lies about 1.63 eV lower.", "HSE06 puts the conduction bottom at K, so the electrons' masses may differ from these.", "The gap of these bands, 0.95 eV, is well under HSE06's, 3.48, so their edges may be other states than the real ones, or have other shapes.", "The conduction band may be cerium's 4f, which r²SCAN misplaces.", "The remaining notes are on the crystal's structure and ground state.", "The crystal's relaxation began in space group C2/m with 8 atoms in the primitive cell, and ended within 0.03 Å of the higher symmetry of space group P-31m.", "The magnetic order is undecided, since the lowest states are too close to rank with confidence.", "Beside the open 4f shell of trivalent Ce, the gap in r²SCAN+rVV10 usually opens at the 4f levels, and one of this size was typically a third of HSE06's in our tests."], "on_the_method": {"known_error": "We have no test on magnets or on bands as narrow as its electrons' and holes', whose masses depend strongly on the functional, and whose real carriers often hop as small polarons."}}, "run_times": {"this_property": ["r²SCAN+rVV10 single point with band energies, 7 runs (8 atoms, 160 k-points, spin-polarised): from 37 s (bands at 78 k-points) to 1.7 min (bands at 320 k-points) on 16 vCPUs (Intel Xeon), summing to 8.5 min.", "BoltzTraP2, band interpolation and Boltzmann transport (8 atoms, 6 bands, 648 irreducible k-points): 29 s on 4 vCPUs (AMD EPYC).", "Together these used 2.3 vCPU-hours."]}}